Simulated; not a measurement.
{"formula": "Mg2NiO3", "space_group": "P-3m1", "property": "magnetic ordering temperature, exchange couplings and magnons", "method": {"name": "r²SCAN+U (U = 2.4 eV on Ni) fit to collinear orders' energies, with a classical Monte Carlo", "program": "The DFT code and UppASD 6.0.2", "known_error": "On oxides and fluorides with a U it was mostly too low, and came within a quarter of the measured ordering temperature for 7 of 9 in our first test but only 1 of 11 in a second, where it gave 0.1 to 2 times the measured one, and it was far too high for a ferromagnetic iodide."}, "notes": ["These values belong to the calculated collinear order, which may well not be the real one, and another order would have others.", "The couplings are from the energies of collinear orders, with the relaxed crystal held. 14 runs were made, in cells of up to 24 atoms. The k-meshes have 48 to 128 points.", "The Curie–Weiss temperature is much rougher than an ordering temperature, and can have the wrong sign where couplings compete.", "A coupling's neighbours are the number of such pairs that an atom of its first site has, on average.", "With the same couplings, quantum spins S would have mean-field and Curie–Weiss temperatures (S + 1)/S times as large as these classical ones.", "With a U the couplings and magnons may still be too strong. Classical spins order too low, which can hide that in the temperature.", "The remaining notes are on the crystal's structure and ground state.", "In our tests on oxides of divalent Mn or Ni, the gap in r²SCAN with a U was mostly too narrow, by up to 1.8 eV.", "r²SCAN+U can choose the wrong magnetic order, or give one to a crystal that really has none."], "caution": "Some of these results are doubtful; see the notes after them.", "values": {"curie_temperature_K": 18, "mean_field_temperature_K": 52, "curie_weiss_temperature_K": 52, "model_keeps_the_order": true, "magnon_bandwidth_meV": 21, "mean_spins_with_what_they_induce_μB": {"Ni": 2.0}, "chief_couplings": [{"pair": "Ni–Ni", "distance_Å": 2.98, "neighbours": 6, "J_meV": 2.58}, {"pair": "Ni–Ni", "distance_Å": 5.15, "neighbours": 6, "J_meV": 0.04}, {"pair": "Ni–Ni", "distance_Å": 5.95, "neighbours": 6, "J_meV": -0.39}]}, "structure": {"cell": {"a": 2.975, "c": 7.231}, "sites": [["Mg", "2d", "1/3", "2/3", 0.3321], ["Ni", "1a", 0, 0, 0], ["O", "1b", 0, 0, 0.5], ["O", "2d", "1/3", "2/3", 0.8319]], "relaxed_in": "r²SCAN+U (U = 2.4 eV on Ni)", "starting_structure": "a calculated one from the Open Quantum Materials Database"}, "ground_state": {"method": "r²SCAN+U", "program": "dft", "energy_above_hull_meV_per_atom": 12, "magnetic_order": "ferromagnetic", "kind_of_order_is_decided_in_this_method": false}, "notes_on_the_results": {"notes": ["They are fitted to E = −Σ J e·e over pairs of unit vectors, so a positive J favours parallel spins. There are 4 couplings, out to 7.2 Å, which take in those of longer bonds. Of the couplings, 1 is too small to tell from none, and taken as none. The fit misses the energies by 0.04 meV per spin, where those energies span 11 meV per spin.", "All of one atom's couplings add up to: Ni +13.4 meV.", "In the model this order is stable against every small turn, so no spiral, canting or other order lies lower.", "In one direction its order has next to no stiffness, since its layers or chains are hardly coupled or since couplings cancel, and a lone layer or chain of such spins never quite orders. So the Monte Carlo's figure is only an estimate: the temperature at which the order spreads across the finite sample that was simulated, or across one of its layers. Whether and where the real crystal orders would depend on its anisotropy and on quantum fluctuations, which are left out.", "The magnons are from linear spin-wave theory without anisotropy, and some spins twist almost freely, at least in one direction, so no stiffness is given for the long waves.", "The remaining notes are on the crystal's structure and ground state.", "Another structure of this formula, one from OQMD in space group Immm, lies 9 meV per atom below the crystal.", "The magnetic order is undecided, since the lowest states are too close to rank with confidence.", "The gap depends on the order: in r²SCAN+U and on the same k-points, another state, with opposed spins and no net moment, has a gap that is 0.08 eV wider."]}, "run_times": {"this_property": ["r²SCAN+U single point, 14 runs (spin-polarised): from 10 s (12 atoms, 128 k-points) to 26 s (24 atoms, 48 k-points) on 4 vCPUs (AMD EPYC), summing to 4.2 min.", "UppASD, classical Heisenberg Monte Carlo temperature scan with the model's ground state and spin waves (1 spin and 9 couplings per cell, supercells of some thousands of spins): 44 s on 16 vCPUs (AMD EPYC).", "Together these used 29 vCPU-minutes."]}}